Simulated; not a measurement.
{"formula": "Na2LaYO4", "space_group": "P2/m", "property": "relaxed structure and formation energy", "method": {"name": "r²SCAN", "program": "dft", "known_error": "On oxides and halides in our tests, it missed measured formation enthalpies by 0.07 eV per atom and volumes by 1% on average. Its competing phases and elements may have used any of our builds. Put on one zero, their energies agreed within 0.13 meV per atom in nine of ten, but about one magnetic run in fifty ended in another state."}, "notes": ["A learned potential took the relaxation's first steps, and DFT finished it. No distortion of lower symmetry was looked for, except any that an order of spins or orbitals brings, so the crystal may be unstable against one.", "The hull is built from a list of measured and predicted phases of these elements, in the same method. Most of those were relaxed by a learned potential and then loosely by DFT, which in a few left the potential's cell as it was.", "In our tests the cohesive energies of 22 transition metals missed by 0.4 eV per atom on average, and a compound carries its elements' errors in proportion.", "A label such as Na1 counts that element's sites, in the structure's order.", "Our list of phases has no other structure of this formula, so none was compared.", "The gap in r²SCAN is typically 20 to 30% too narrow, by our tests."], "values": {"formation_energy_eV_per_atom": -2.921, "energy_above_hull_meV_per_atom": 50, "cohesive_energy_eV_per_atom": 5.62, "band_gap_eV": 4.47, "gap_is_direct": false, "least_direct_gap_eV": 4.64, "density_g_per_cm3": 4.69, "volume_Å3_per_atom": 14.94, "magnetic_order": "none", "dimensions_of_bonding": 3, "is_polar": false, "nearest_neighbours_Å": {"Y–O": 2.29, "La–O": 2.41, "Na–O": 2.53}, "neighbours": {"Na1": "6 O (4 at 2.60 and 2 at 2.66 Å) [NaO₆ octahedron, angles 85 to 95°]", "Na2": "6 O at 2.53 Å [NaO₆ octahedron, angles 84 to 96°]", "La": "6 O (4 at 2.41 and 2 at 2.43 Å) [LaO₆ octahedron, angles 81 to 99°]", "Y": "6 O (2 at 2.29 and 4 at 2.33 Å) [YO₆ octahedron, angles 82 to 98°]", "O1": "1 Y at 2.29 Å, 2 La at 2.41 Å and 3 Na (2 at 2.53 and 1 at 2.66 Å)", "O2": "2 Y at 2.33 Å, 1 La at 2.43 Å and 3 Na (1 at 2.53 and 2 at 2.60 Å)"}, "shortest_distances_of_other_pairs_Å": {"Na–La": 3.43, "Na–Y": 3.43, "Na–Na": 3.53, "La–La": 3.53, "Y–Y": 3.53, "La–Y": 3.54}, "lowest_mixture_of_other_formulas": [{"formula": "NaLaO2", "space_group": "I4_1/amd", "share_of_atoms": 0.5, "formation_energy_eV_per_atom": -2.89, "structure_is_from": "the Materials Project"}, {"formula": "NaYO2", "space_group": "C2/c", "share_of_atoms": 0.5, "formation_energy_eV_per_atom": -3.053, "structure_is_from": "the Materials Project"}], "energy_above_that_mixture_meV_per_atom": 50}, "structure": {"cell": {"a": 5.894, "b": 3.525, "c": 6.142, "beta": 110.53}, "sites": [["Na", "1a", 0, 0, 0], ["Na", "1f", 0, 0.5, 0.5], ["La", "1e", 0.5, 0.5, 0], ["Y", "1g", 0.5, 0, 0.5], ["O", "2m", 0.2828, 0, 0.7447], ["O", "2n", 0.2848, 0.5, 0.2729]], "relaxed_in": "r²SCAN", "before_relaxation": {"source": "a calculated one from the Alexandria database", "space_group": "P2/m", "cell": {"a": 5.98, "b": 3.549, "c": 6.166, "beta": 110.21}, "sites": [["Na", "1a", 0, 0, 0], ["Na", "1f", 0, 0.5, 0.5], ["La", "1e", 0.5, 0.5, 0], ["Y", "1g", 0.5, 0, 0.5], ["O", "2m", 0.2856, 0, 0.7482], ["O", "2n", 0.2869, 0.5, 0.2724]]}}, "notes_on_the_results": {"notes": ["Through its 6 O, Na1 shares edges with 6 Na, 4 La and 2 Y, and corners with 6 Y. Through its 6 O, Na2 shares edges with 6 Na, 2 La and 4 Y, and corners with 6 La. Through its 6 O, La shares edges with 6 Na, 2 La and 4 Y, and corners with 6 Na. Through its 6 O, Y shares edges with 6 Na, 4 La and 2 Y, and corners with 6 Na.", "The formation energy is relative to bcc Na, double hcp La, hcp Y (ferromagnetic in r²SCAN, unlike the real metal; the moments lower that metal by about 40 meV per Y atom) and O₂ molecules.", "No moments survive from a start with parallel spins.", "The band gap is indirect, from the zone-boundary point k = (0, 0.5, 0.5) to Γ. The least direct gap lies at the zone-boundary point k = (0.5, 0.5, −0.5). Here k is in the reciprocal axes of the conventional cell."]}, "run_times": {"relaxation_and_ground_state": ["The learned potential PET-MAD, first guess at the structure, which DFT may not use (8 atoms): 9 s on 4 vCPUs (AMD EPYC).", "r²SCAN single point, 2 runs (8 atoms): 10 s (80 k-points, spin-polarised) and 14 s (336 k-points) on 4 vCPUs (Intel Xeon).", "r²SCAN relaxation (8 atoms, 80 k-points, 5 steps): 12 s on 4 vCPUs (Intel Xeon).", "r²SCAN single point with band energies, 2 runs (8 atoms, 80 k-points): 9 s (bands at 37 k-points) and 13 s (bands at 163 k-points) on 4 vCPUs (Intel Xeon).", "Together these used 4.5 vCPU-minutes."]}}